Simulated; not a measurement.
{"material": "amorphous Ge₂₈Se₇₂", "family": "infrared chalcogenide glasses", "design": {"base": "Se", "second": "Ge", "second_percent": 28, "third": null, "third_percent": 0, "fourth": null, "fourth_percent": 0}, "nominal_atomic_percent": {"Ge": 28.0, "Se": 72.0}, "method": "One cell of this glass, which learned potentials quenched from the melt and DFT then relaxed. One cell's values scatter about the glass's. The melts were cooled under a load, which was chosen to bring six trial glasses near their measured densities. So fast a quench leaves more disorder than a real glass has, and the composition may really crystallise or unmix. VASP then calculated the cells in r²SCAN+rVV10 at one k-point, without spin. A cell counts as relaxed if no force is over 0.15 eV/Å. A learned potential proposes how the ions follow a strain or a field, and directions in which it slides are pinned. That can leave one cell's modulus a fifth too high. The moduli are Voigt's averages, an upper bound. Neighbours are counted within 0.4 Å of the sum of their covalent radii but not across four-membered rings, and their means are over the atoms. The mean bond length averages each kind of bond's median. The formation energy is from the elements' crystals and molecules, whose runs had their own cutoff and k-meshes, with no correction. The electrons' responses are plain r²SCAN's. The spectrum is of independent electrons on a finer mesh, with the empty bands raised by HSE06's shift. Tauc's line is fitted where α is 100,000 to 400,000 per cm. The index is at 1550 nm, from that spectrum alone. The index leaves out the defects' absorption, below the Tauc gap or under 0.25 eV in r²SCAN. A nearly gapless cell's index can be a fifth from the others'.", "check_against_measurements": {"summary": "Against measurements on chalcogenide films and glasses, this method's mean error, and its root-mean-square error in a change, were: density 3% low and 4% (32 cases, and 1 with no value); Young's modulus 14% low and 20% (32 cases); index 7% high and 11% (18 cases); dielectric constant κ 4% high and 24% (8 cases, and 2 with no value); Tauc gap 22% low and 29% (27 cases). Over amorphous materials of all sorts, they were 1% high and 2% for 50 bond lengths, and 1% high and 13% for 53 coordination numbers. Between like materials the Tauc gap did no better than predicting no change. There were too few cases to judge dielectric constant κ. No formation energy or thermal conductivity was compared.", "properties": {"density": {"bar": "met", "least_change_taken_as_resolved": "10%"}, "Young's modulus": {"bar": "missed, with an error in a change of 20%, against a bar of 13% and 44% for predicting no change", "least_change_taken_as_resolved": "22%"}, "refractive index": {"bar": "missed, with an error in a change of 11%, against a bar of 3.5% and 22% for predicting no change", "least_change_taken_as_resolved": "13%"}, "mean bond length": {"bar": "missed, with an error in a change of 2.7% among films, against a bar of 2% and 22% for predicting no change", "least_change_taken_as_resolved": "4%"}, "mean coordination number": {"bar": "missed, with an error in a change of 13% (15% among films), against a bar of 10% and 69% for predicting no change", "least_change_taken_as_resolved": "17%"}}, "failed": {"Tauc gap, between like materials": "an error in a change of 29%, against a bar of 9% and 24% for predicting no change"}}, "atoms_in_the_cell": {"Ge": 28, "Se": 72}, "density_g_per_cm3": 4.233, "youngs_modulus_gpa": 14.866, "mean_coordination": 2.56, "mean_bond_length_angstrom": 2.381, "formation_energy_ev_per_atom": -0.166, "bulk_modulus_gpa": 12.672, "shear_modulus_gpa": 5.698, "failures": [], "structure_from_the_learned_potential": {"cubic_cell_side_angstrom": 14.521, "positions_angstrom": {"Ge": [[7.508, 11.262, 10.04], [9.724, 6.582, 5.303], [11.824, 3.111, 11.209], [4.086, 6.056, 13.599], [8.714, 4.974, 2.884], [3.982, 8.002, 7.523], [11.12, 10.971, 9.497], [13.312, 1.888, 8.122], [1.458, 14.087, 9.045], [1.039, 0.565, 5.628], [0.266, 2.78, 3.131], [12.769, 2.18, 14.493], [7.232, 8.796, 12.717], [12.156, 8.075, 7.529], [9.556, 1.299, 13.409], [3.231, 6.11, 10.214], [4.979, 4.446, 7.443], [1.855, 5.901, 2.291], [6.286, 14.497, 13.609], [6.321, 2.414, 4.894], [9.022, 7.697, 0.447], [1.692, 9.48, 2.656], [0.95, 8.96, 5.942], [3.16, 14.008, 12.138], [1.139, 8.369, 13.938], [8.324, 11.769, 7.213], [10.962, 4.624, 8.119], [12.982, 14.284, 3.134]], "Se": [[6.076, 10.695, 11.86], [10.715, 12.001, 7.367], [13.635, 14.078, 8.535], [3.32, 8.399, 9.751], [1.322, 5.705, 11.564], [3.444, 4.118, 1.792], [7.905, 2.723, 12.445], [8.992, 5.317, 0.529], [0.419, 2.649, 6.611], [3.469, 8.301, 13.314], [8.5, 13.733, 13.895], [12.873, 10.378, 12.516], [5.244, 5.448, 1.038], [9.592, 8.684, 12.868], [0.577, 4.969, 4.074], [2.937, 4.389, 8.648], [14.167, 8.434, 12.078], [5.482, 0.282, 4.268], [12.579, 4.127, 13.158], [2.503, 4.354, 13.08], [2.818, 11.374, 3.587], [0.25, 6.562, 0.657], [2.112, 11.881, 11.896], [3.29, 7.757, 2.712], [5.914, 6.643, 7.51], [2.566, 10.948, 5.894], [10.886, 8.631, 5.585], [14.284, 8.961, 3.929], [10.59, 1.97, 0.973], [6.241, 2.728, 8.477], [7.785, 2.317, 6.755], [2.233, 7.017, 6.269], [11.048, 0.887, 11.577], [12.948, 5.827, 7.527], [3.033, 0.16, 14.414], [7.054, 13.165, 8.675], [13.203, 14.414, 13.852], [0.319, 3.012, 0.813], [2.378, 11.958, 9.559], [7.727, 6.822, 4.013], [1.917, 1.038, 10.854], [5.299, 5.465, 11.56], [9.568, 11.673, 11.117], [2.059, 1.277, 3.627], [7.685, 13.852, 4.067], [11.809, 10.156, 1.5], [10.769, 13.44, 2.79], [10.863, 8.076, 1.909], [7.58, 11.704, 4.935], [4.456, 3.84, 5.232], [14.424, 13.864, 1.283], [12.627, 2.048, 3.733], [2.77, 14.336, 7.064], [6.738, 8.514, 0.505], [1.07, 10.436, 0.597], [6.248, 2.31, 14.054], [13.972, 13.352, 5.1], [14.072, 9.525, 7.742], [13.114, 11.742, 10.642], [10.809, 4.927, 4.019], [7.502, 2.905, 2.873], [13.849, 3.151, 10.012], [4.697, 10.15, 6.782], [7.176, 6.857, 11.27], [4.856, 13.363, 0.599], [7.637, 9.683, 8.221], [9.043, 5.785, 7.42], [11.064, 8.57, 9.558], [10.275, 4.682, 10.387], [5.424, 14.125, 11.42], [11.386, 11.323, 3.538], [11.107, 2.343, 7.375]]}}, "structure_relaxed_by_dft": {"cubic_cell_side_angstrom": 14.467, "positions_angstrom": {"Ge": [[7.559, 11.201, 10.096], [9.719, 6.568, 5.246], [11.764, 3.117, 11.173], [4.079, 5.928, 13.583], [8.655, 4.932, 2.863], [3.913, 7.919, 7.564], [11.139, 10.863, 9.46], [13.229, 1.831, 8.082], [1.441, 14.006, 8.988], [1.019, 0.536, 5.586], [0.263, 2.855, 3.127], [12.729, 2.114, 14.425], [7.156, 8.892, 12.826], [12.22, 8.051, 7.447], [9.503, 1.316, 13.36], [3.19, 5.981, 10.234], [4.956, 4.391, 7.501], [1.85, 6.183, 2.357], [6.216, 14.447, 13.539], [6.309, 2.361, 4.929], [8.996, 7.69, 0.511], [1.73, 9.947, 2.46], [1.142, 9.085, 5.815], [3.145, 13.968, 12.057], [1.045, 8.243, 13.784], [8.337, 11.635, 7.251], [10.95, 4.614, 8.056], [12.999, 14.194, 3.104]], "Se": [[6.056, 10.775, 11.903], [10.729, 11.929, 7.347], [13.544, 13.974, 8.516], [3.093, 8.253, 9.767], [1.314, 5.47, 11.623], [3.386, 4.339, 1.997], [7.857, 2.73, 12.377], [8.806, 5.304, 0.508], [0.386, 2.614, 6.586], [3.421, 8.168, 13.312], [8.45, 13.708, 13.864], [12.823, 10.132, 12.366], [5.275, 5.386, 1.076], [9.527, 8.579, 12.815], [0.475, 5.075, 4.033], [2.891, 4.264, 8.656], [14.037, 8.15, 11.897], [5.444, 0.228, 4.274], [12.527, 4.116, 13.128], [2.535, 4.179, 13.14], [2.547, 12.035, 2.852], [0.22, 6.512, 0.675], [2.17, 11.805, 11.813], [3.253, 8.064, 2.682], [5.864, 6.564, 7.785], [2.782, 10.796, 5.701], [10.88, 8.606, 5.53], [14.346, 9.192, 3.83], [10.552, 1.982, 0.972], [6.164, 2.603, 8.49], [7.75, 2.194, 6.81], [2.251, 6.989, 6.183], [10.979, 0.893, 11.509], [12.936, 5.769, 7.413], [3.014, 0.205, 14.326], [7.095, 13.077, 8.702], [13.117, 14.284, 13.83], [0.313, 2.966, 0.792], [2.433, 11.904, 9.48], [7.688, 6.794, 4.0], [1.824, 1.017, 10.81], [5.305, 5.394, 11.517], [9.641, 11.586, 11.148], [2.059, 1.35, 3.633], [7.619, 13.716, 4.081], [11.761, 10.165, 1.491], [10.759, 13.435, 2.683], [10.939, 8.037, 1.86], [7.488, 11.584, 5.007], [4.559, 3.928, 5.223], [14.441, 13.71, 1.258], [12.596, 2.023, 3.697], [2.76, 14.296, 7.024], [6.804, 8.708, 0.695], [0.842, 10.362, 0.281], [6.176, 2.328, 13.955], [13.893, 13.271, 5.113], [14.091, 9.494, 7.628], [13.143, 11.607, 10.6], [10.799, 4.93, 3.915], [7.514, 2.825, 2.91], [13.776, 3.134, 9.951], [4.656, 10.074, 7.045], [7.225, 6.853, 11.55], [4.773, 13.274, 0.56], [7.758, 9.574, 8.36], [9.009, 5.706, 7.326], [11.138, 8.466, 9.508], [10.273, 4.737, 10.329], [5.401, 14.133, 11.304], [11.111, 11.289, 3.509], [11.017, 2.303, 7.373]]}}, "run_times": ["melt and quench on a learned NEP in LAMMPS, and an anneal on PET-MAD-S 1.6, 6 runs (100 atoms): 864 to 1,158 s each on 4 vCPUs (AMD EPYC).", "r²SCAN+rVV10 relaxation in VASP, 6 runs (100 atoms): 615 to 1,550 s each on 16 vCPUs (AMD EPYC).", "r²SCAN response to a field in VASP, 4 runs (100 atoms): 1,996 to 2,780 s each on 16 vCPUs (AMD EPYC).", "r²SCAN+rVV10 force constants in VASP, 4 runs (100 atoms): 404 to 730 s each on 16 vCPUs (AMD EPYC, Intel Xeon).", "r²SCAN+rVV10 elastic constants in VASP, 6 runs (100 atoms): 612 to 1,128 s each on 16 vCPUs (AMD EPYC, Intel Xeon).", "HSE06 levels in VASP, 4 runs (100 atoms): 145 to 221 s each on 16 vCPUs (AMD EPYC, Intel Xeon).", "r²SCAN optical spectrum in VASP, 4 runs (100 atoms): 392 to 854 s each on 16 vCPUs (AMD EPYC, Intel Xeon)."]}